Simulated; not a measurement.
{"formula": "Ca3ZnAl4O10", "space_group": "Pca2_1", "property": "Bader charges", "method": {"name": "r²SCAN, with Bader's analysis of the density", "program": "our DFT code", "known_error": "In our tests on over 100 crystals, our DFT code's and VASP's mean charges of an element differed by 0.01 e in the median, and by about 0.3 e at most, in perchlorates, where our DFT code's match a calculation with all the electrons."}, "notes": ["Sites are numbered by element in the order of the structure's list, and are given only where an element's atoms differ by 0.05 e or more.", "A Bader charge is not an oxidation state: in a salt it's usually smaller, and in an alloy it also counts how the atoms share the space.", "Our own script averages the atoms' charges, and gives any maximum of the density on a bond between two like atoms of a non-metal or metalloid to those atoms.", "The remaining notes are on the crystal's structure and ground state.", "The gap in r²SCAN is typically 20 to 30% too narrow, by our tests."], "structure": {"cell": {"a": 16.749, "b": 5.124, "c": 10.688}, "sites": [["Ca", "4a", 0.1059, 0.2094, 0], ["Ca", "4a", 0.1096, 0.2089, 0.3517], ["Ca", "4a", 0.2087, 0.2294, 0.6612], ["Zn", "4a", 0.0797, 0.6485, 0.5221], ["Al", "4a", 0.0302, 0.1361, 0.6748], ["Al", "4a", 0.0754, 0.6338, 0.8207], ["Al", "4a", 0.1646, 0.764, 0.1718], ["Al", "4a", 0.248, 0.7038, 0.9209], ["O", "4a", 0.0045, 0.5098, 0.9235], ["O", "4a", 0.0579, 0.4666, 0.6806], ["O", "4a", 0.0716, 0.9293, 0.1721], ["O", "4a", 0.0719, 0.9749, 0.8078], ["O", "4a", 0.0851, 0.0151, 0.5471], ["O", "4a", 0.1656, 0.4272, 0.1715], ["O", "4a", 0.1697, 0.5087, 0.8622], ["O", "4a", 0.181, 0.4854, 0.4799], ["O", "4a", 0.212, 0.9115, 0.0408], ["O", "4a", 0.2143, 0.9076, 0.301]], "relaxed_in": "r²SCAN", "starting_structure": "a calculated one from the Materials Project"}, "values": {"mean_charges_e": {"Ca": 1.62, "Zn": 1.27, "Al": 2.56, "O": -1.64}, "charges_of_unlike_sites_e": {"O1": -1.56, "O2": -1.64, "O3": -1.7, "O4": -1.7, "O5": -1.53, "O6": -1.62, "O7": -1.69, "O8": -1.54, "O9": -1.68, "O10": -1.69}, "mean_basin_volumes_Å3": {"Ca": 12.4, "Zn": 10.8, "Al": 3.5, "O": 16.7}}, "ground_state": {"method": "r²SCAN", "program": "our DFT code", "energy_above_hull_meV_per_atom": 9, "magnetic_order": "none"}, "run_times": {"this_property": ["Our DFT code, r²SCAN single point with Bader charges (72 atoms, 48 k-points): 74 s on 16 vCPUs (AMD EPYC)."]}}